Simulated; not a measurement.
{"formula": "Co6Ga5Al", "space_group": "Cmmm", "property": "plasma frequency and Fermi velocity", "method": {"name": "r²SCAN", "program": "The DFT code and BoltzTraP2 26.3.1", "known_error": "In our tests on 28 metals, its plasma frequencies missed the measured ones by 13% in the median and were mostly too high, most of all in the magnets Fe and FeSn, at 1.7 and 2.6 times the measured."}, "notes": ["BoltzTraP2 interpolated the bands from 261 irreducible k-points. The sums over the Fermi surface are at 300 K, without spin–orbit coupling. The plasma frequency is Drude's, unscreened. All electrons are taken to have one mean free path λ, which isn't calculated. Correlations that make electrons heavier are left out.", "These are the figures of the magnetic order that is given, and can change much with that order.", "The remaining notes are on the crystal's structure and ground state.", "r²SCAN can give a metal moments that are too large, or that the real one lacks, and can choose the wrong order."], "values": {"plasma_frequency_eV": 4.46, "rms_fermi_velocity_1e5_m_per_s": 5.38, "resistivity_times_mean_free_path_1e-16_ohm_m2": 14.1, "lowest_plasma_frequency_eV": 3.43, "highest_plasma_frequency_eV": 4.93, "resistivity_times_mean_free_path_along_best_axis_1e-16_ohm_m2": 11.3, "resistivity_times_mean_free_path_along_worst_axis_1e-16_ohm_m2": 24.8}, "structure": {"cell": {"a": 4.069, "b": 12.202, "c": 5.602}, "sites": [["Co", "4k", 0, 0, 0.2484], ["Co", "8n", 0, 0.333, 0.2501], ["Ga", "2b", 0.5, 0, 0], ["Ga", "4i", 0, 0.1666, 0], ["Ga", "4j", 0, 0.1648, 0.5], ["Al", "2c", 0.5, 0, 0.5]], "relaxed_in": "r²SCAN", "starting_structure": "a calculated one from the Alexandria database"}, "ground_state": {"method": "r²SCAN", "program": "dft", "energy_above_hull_meV_per_atom": 0, "magnetic_order": "antiferromagnetic"}, "notes_on_the_results": {"notes": ["The plasma frequency is 4.93 eV along a, 4.86 along b and 3.43 along c, with a root mean square of 4.46.", "The resistivity times λ is 11.3 × 10⁻¹⁶ Ω m² along a, 12.0 along b and 24.8 along c, with a harmonic mean of 14.1."]}, "run_times": {"this_property": ["r²SCAN single point with band energies, 3 runs (12 atoms, 800 k-points, spin-polarised): from 37 s (bands at 102 k-points) to 59 s (bands at 261 k-points) on 16 vCPUs (AMD EPYC), summing to 2.5 min.", "BoltzTraP2, band interpolation and Boltzmann transport, 2 runs (12 atoms): 9 s (12 bands, 102 irreducible k-points) and 14 s (14 bands, 261 irreducible k-points) on 4 vCPUs (AMD EPYC).", "Together these used 42 vCPU-minutes."]}}